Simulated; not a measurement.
{"material": "amorphous Nb₁₁Te₈₉ oxide", "nominal_atomic_percent": {"Nb": 3.6, "O": 67.27, "Te": 29.13}, "how_its_cells_were_made": "The learned potential PET-MAD-S 1.6 cooled 6 melts of about 100 atoms (starting temperature 2500 to 2900 K) at 55 to 65 K/ps, with its pressure corrected to DFT's, to 45% of their starting temperature, and then to 300 K in a few ps. VASP, in r²SCAN+rVV10 without spin, then relaxed each glass's atoms and volume at 0 K. Springs kept the hot anions from pairing. So fast a quench leaves more disorder than a real glass has, and the composition may really crystallise or unmix.", "cells": 6, "density": {"method": "The volume that VASP's r²SCAN+rVV10 gave after the learned potential's quench.", "known_error": "It was 4% from the measured density (root mean square) in 45 oxide glasses and dense films.", "g_per_cm3": 5.44}, "thermal_conductivity": {"method": "Calculated by the harmonic theory of Allen and Feldman, in r²SCAN+rVV10 without spin, by our plane-wave PAW DFT code. That relaxed each cell's atoms again at its volume, to 0.003 eV/Å, and found its force constants by perturbation theory, at 500 eV and Γ. They were interpolated to 4×4×4 wavevectors, with the long-ranged forces of the Born charges. A mode's diffusivity sums its couplings to the others by the heat flux, and we gave that sum's delta function a Gaussian's standard deviation of 0.9 to 0.95 meV, which is four spacings of the lower half of the modes. The modes have Bose–Einstein statistics, and the structure is frozen at every temperature. Anharmonicity, the long free paths of sound waves, any electrons' heat and a film's interfaces are left out.", "known_error": "It usually reads low, and it failed its check on films. For about 55 bulk oxide glasses at room temperature, it gave a median 0.8 of the measured value, and 0.65 to 1.1 for eight in ten. About a quarter of those were measured as diffusivities, which we multiplied by our own heat capacities. For 19 oxide and nitride films the median was 0.8 too, but that range was 0.5 to 1.6, and it predicted the changes between one laboratory's films no better than assuming none. In–Zn and In–Ga–Zn oxides read 0.45 to 0.75, and no oxide of Hf or Zr could be checked. Other temperatures are nearly unchecked, and the cold values can be much lower still, as Si₃N₄'s was at 100 K.", "numerical_tests": "In tests on three to fourteen oxide cells each, other k-points, a higher cutoff or HSE06 moved the value at 300 K by under 2%. Twice the atoms moved Al₂O₃'s by 2%, and SiO₂'s by −1 ± 8%. VASP's force constants, with our own sum, agreed within 3% in two cells.", "cautions": ["Some of these results are doubtful; see the notes after them."], "at_300_k_w_per_m_k": 0.53, "its_standard_error_over_the_cells": 0.01, "by_cell_at_300_k_w_per_m_k": {"1": 0.54, "2": 0.561, "3": 0.529, "4": 0.486, "5": 0.527, "6": 0.537}, "thermal_diffusivity_at_300_k_mm2_per_s": 0.256, "by_temperature_w_per_m_k": {"100 K": 0.304, "150 K": 0.391, "200 K": 0.453, "250 K": 0.497, "300 K": 0.53, "400 K": 0.571, "500 K": 0.595, "600 K": 0.61}, "notes_on_the_results": {"cautions": ["In cells 1 and 2, some interpolated modes away from Γ are imaginary, and are left out."]}}, "minimum_thermal_conductivity": {"method": "Cahill and Pohl's formula, for comparison, with the speeds of sound from Voigt's averages of VASP's r²SCAN+rVV10 elastic constants. For those a learned potential proposed how the ions follow a strain.", "known_error": "For about 75 oxides and nitrides, the value at 300 K was a median 1.0 times the measured one, and 0.7 to 1.6 for eight in ten. Such cells' Young's moduli average about a fifth under the measured ones, so the speeds are probably a tenth low.", "longitudinal_and_transverse_speeds_km_per_s": [3.17, 1.79], "at_300_k_w_per_m_k": 0.57, "at_high_temperature_w_per_m_k": 0.6}, "thermodynamics": {"method": "Our harmonic sums over the same r²SCAN+rVV10 modes of our DFT code, at constant volume.", "known_error": "They weren't checked against measurements. They leave out anharmonicity, expansion, the glass transition and the configurational entropy.", "heat_capacity_j_per_g_k": {"100 K": 0.186, "150 K": 0.258, "200 K": 0.312, "250 K": 0.351, "300 K": 0.38, "400 K": 0.417, "500 K": 0.439, "600 K": 0.452}, "vibrational_entropy_at_300_k_j_per_k_and_mole_of_atoms": 23.7, "zero_point_energy_mev_per_atom": 62.3}, "vibrations": {"method": "Our sums over the same harmonic r²SCAN+rVV10 modes and Allen–Feldman diffusivities of our DFT code, with the cells pooled. A participation ratio is 1 where all atoms share a mode's energy equally.", "known_error": "They weren't checked against measurements. In four cells of various glasses, VASP's wavenumbers agreed within about 5 cm⁻¹ (root mean square). So small a cell describes the lowest band poorly, and overstates a localised mode's participation ratio.", "columns": ["per cent of the modes", "their mean diffusivity in mm²/s", "per cent of the conductivity at 300 K", "their mean participation ratio at Γ", "per cent of the infrared intensity at Γ, by the Born charges of every cell"], "by_wavenumber_per_cm": {"0 to 50": [4.8, 0.523, 12.5, 0.29, 0.6], "50 to 100": [10.7, 0.336, 17.8, 0.31, 1.8], "100 to 150": [10.1, 0.271, 13.3, 0.37, 3.4], "150 to 200": [10.2, 0.233, 11.2, 0.4, 4.8], "200 to 250": [9.2, 0.223, 9.3, 0.39, 6.9], "250 to 300": [8.2, 0.232, 8.2, 0.35, 9.1], "300 to 350": [7.1, 0.236, 6.8, 0.33, 8.2], "350 to 400": [6.3, 0.219, 5.3, 0.27, 6.8], "400 to 450": [5.2, 0.16, 3.0, 0.18, 4.7], "450 to 500": [3.8, 0.121, 1.5, 0.12, 4.2], "500 to 550": [2.4, 0.109, 0.8, 0.09, 5.8], "550 to 600": [3.6, 0.177, 1.7, 0.14, 12.7], "600 to 650": [5.0, 0.23, 2.8, 0.21, 15.5], "650 to 700": [3.1, 0.25, 1.7, 0.21, 4.9], "700 to 750": [3.7, 0.275, 2.0, 0.22, 5.4], "750 to 800": [3.8, 0.219, 1.5, 0.19, 3.0], "800 to 850": [1.7, 0.16, 0.4, 0.11, 1.6], "850 to 900": [0.7, 0.026, 0.0, 0.06, 0.5], "900 to 950": [0.4, 0.009, 0.0, 0.04, 0.2]}}, "dielectric_response": {"method": "Perturbation theory in r²SCAN+rVV10 by our DFT code, on a shifted 2×2×2 mesh, with the ions' part from the harmonic modes at Γ. One soft mode can dominate that part in a cell, so these are medians over every cell.", "known_error": "These weren't themselves checked against measurements. In 356 oxide cells both constants were a median 2% above those of a method in VASP, whose static constant erred by about 25% against measured oxides. That one was 1.6 to 1.8 times too high for five of nine films with much La or Zr, and only 0.4 to 0.6 of the four highest measured constants, those of Nb₂O₅, SrTa₂O₆, LaLuO₃ and a bismuth borate.", "electronic_dielectric_constant": 4.67, "static_dielectric_constant": 25.6, "mean_born_charges_e": {"Nb": 6.55, "O": -2.29, "Te": 4.47}}, "run_times": ["r²SCAN+rVV10 relaxation, perturbation theory with a field and Allen–Feldman sums in our DFT code, 6 runs (97 to 101 atoms): 707 to 892 s each on 16 vCPUs (AMD EPYC, Intel Xeon)."]}